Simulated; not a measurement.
{"formula": "TlBa2RuO6", "space_group": "C2/m", "property": "effective masses", "method": {"name": "r²SCAN without spin–orbit coupling or phonons, as the bare bands' conductivity masses, averaged over each edge's carriers at 300 K", "program": "The DFT code and BoltzTraP2 26.3.1", "known_error": "We have no test on magnets or on bands as narrow as its holes', whose masses depend strongly on the functional, and whose real carriers often hop as small polarons."}, "notes": ["A carrier's mass is the harmonic mean over directions.", "The distance to the next band is the least at one k-point, among the states within 0.1 eV of the edge.", "The masses are averaged over magnetic domains.", "Spin–orbit coupling on its heavy atoms can change the masses markedly.", "The moments are held in their order, which a real crystal may have lost at 300 K. Another order, even of nearly the same energy, can halve or double a heavy mass.", "The remaining notes are on the crystal's structure and ground state.", "The magnetic orders were compared without spin–orbit coupling, which is strong on Ru, and can change which is lowest.", "r²SCAN can choose the wrong magnetic order, or give one to a crystal that really has none."], "caution": "Some of these results are doubtful; see the notes after them.", "structure": {"cell": {"a": 10.191, "b": 5.885, "c": 5.944, "beta": 125.48}, "sites": [["Tl", "2a", 0, 0, 0], ["Ba", "4i", 0.2494, 0, 0.7481], ["Ru", "2d", 0, 0.5, 0.5], ["O", "4i", 0.2663, 0, 0.2196], ["O", "8j", 0.0245, 0.2654, 0.2925]], "relaxed_in": "r²SCAN", "starting_structure": "a calculated one, made by putting other elements into a structure from the Materials Project or the Crystallography Open Database and relaxing it with the learned potential PET-OMat"}, "values": {"electron_mass_mₑ": 0.34, "electron_masses_by_direction_mₑ": {"at 14° from a": 0.32, "along b": 0.33, "at 14° from the normal to the ab plane": 0.36}, "electron_density_of_states_mass_mₑ": 0.33, "effective_density_of_conduction_states_at_300_K_per_cm3": 4.9e+18, "distance_to_the_next_conduction_band_of_its_spin_eV": 0.18, "hole_mass_mₑ": 4.3, "hole_masses_by_direction_mₑ": {"normal to the bc plane": 3.5, "along b": 4.8, "along c": 4.9}, "hole_density_of_states_mass_mₑ": 5.4, "effective_density_of_valence_states_at_300_K_per_cm3": 3.1e+20, "distance_to_the_next_valence_band_of_its_spin_eV": 0.0}, "ground_state": {"method": "r²SCAN", "program": "dft", "energy_above_hull_meV_per_atom": 0, "magnetic_order": "antiferromagnetic"}, "notes_on_the_results": {"notes": ["The gap of these bands, 0.59 eV, is well under HSE06's, 1.70, but HSE06 can overstate the gaps of such compounds, so either may be the nearer.", "The real crystal may be a metal, without these band edges.", "The magnetic cell is twice as large as the crystal's primitive cell. That folds the bands, so the next band can be the same one, brought from another wavevector.", "The remaining notes are on the crystal's structure and ground state.", "Without a U, the gap in r²SCAN of a compound with moments on an open d shell can be several times too narrow."]}, "run_times": {"this_property": ["r²SCAN single point with band energies, 5 runs (20 atoms, 150 k-points, spin-polarised): from 52 s (bands at 98 k-points) to 2.0 min (bands at 320 k-points) on 16 vCPUs (Intel Xeon), summing to 6.9 min.", "BoltzTraP2, band interpolation and Boltzmann transport (20 atoms, 10 bands, 623 irreducible k-points): 9 s on 4 vCPUs (AMD EPYC).", "Together these used 1.9 vCPU-hours."]}}